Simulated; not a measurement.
{"formula": "La4NiIr", "space_group": "C2/m", "property": "relaxed structure and formation energy", "method": {"name": "r²SCAN", "program": "our DFT code", "known_error": "On alloys and other crystals with few anions or none in our tests, it missed measured formation enthalpies by 0.05 eV per atom and volumes by 1.5% on average. Its competing phases and elements may have used any of our builds. Put on one zero, their energies agreed within 0.13 meV per atom in nine of ten, but about one magnetic run in fifty ended in another state."}, "notes": ["A learned potential took the relaxation's first steps, and DFT finished it. No distortion of lower symmetry was looked for, except any that an order of spins or orbitals brings, so the crystal may be unstable against one.", "The values with spin–orbit coupling rest on a further run, with no atom moved and the spins started along c. All the others leave it out. In our tests on six compounds, our DFT code and VASP differed by 0.01 eV per atom on average in the coupling's effect on the formation energy.", "The hull is built from a list of measured and predicted phases of these elements, in the same method. Most of those were relaxed by a learned potential and then loosely by DFT, which in a few left the potential's cell as it was.", "In our tests the cohesive energies of 22 transition metals missed by 0.4 eV per atom on average, and a compound carries its elements' errors in proportion.", "The states at the Fermi level are averaged over about 0.1 eV.", "A label such as La1 counts that element's sites, in the structure's order.", "The formation energy is relative to double hcp La, ferromagnetic fcc Ni and fcc Ir.", "Our list of phases has no other structure of this formula, so none was compared."], "caution": "Some of these results are doubtful; see the notes after them.", "values": {"formation_energy_eV_per_atom": -0.417, "energy_above_hull_meV_per_atom": 35, "cohesive_energy_eV_per_atom": 5.0, "band_gap_eV": 0.0, "states_at_fermi_level_per_eV_per_atom": 0.89, "unenhanced_sommerfeld_coefficient_mJ_per_K2_per_mol_of_atoms": 2.1, "density_g_per_cm3": 6.93, "volume_Å3_per_atom": 32.23, "magnetic_order": "ferromagnetic", "kind_of_order_is_decided_in_this_method": false, "net_moment_μB_per_formula_unit": 0.73, "formation_energy_with_spin_orbit_eV_per_atom": -0.405, "band_gap_with_spin_orbit_eV": 0.0, "dimensions_of_bonding": 3, "is_polar": false, "nearest_neighbours_Å": {"La–Ir": 2.85, "La–Ni": 2.85}, "neighbours": {"La1": "1 Ni at 2.86 Å, 2 Ir at 2.88 Å and 6 La at 3.84 to 4.07 Å", "La2": "2 Ni at 2.85 Å, 1 Ir at 2.85 Å and 3 La (1 at 3.78 and 2 at 3.84 Å)", "Ni": "6 La (4 at 2.85 and 2 at 2.86 Å) [octahedron, angles 83 to 97°]", "Ir": "6 La (2 at 2.85 and 4 at 2.88 Å) [octahedron, angles 84 to 96°]"}, "lowest_mixture_of_other_formulas": [{"formula": "La7Ir3", "space_group": "P6_3mc", "share_of_atoms": 0.556, "formation_energy_eV_per_atom": -0.635, "structure_is_from": "the Materials Project"}, {"formula": "La7Ni3", "space_group": "P6_3mc", "share_of_atoms": 0.278, "formation_energy_eV_per_atom": -0.2, "structure_is_from": "the Materials Project"}, {"formula": "LaNi", "space_group": "Cmcm", "share_of_atoms": 0.167, "formation_energy_eV_per_atom": -0.264, "structure_is_from": "the Materials Project"}], "energy_above_that_mixture_meV_per_atom": 35}, "structure": {"cell": {"a": 12.617, "b": 4.271, "c": 7.318, "beta": 101.28}, "sites": [["La", "4i", 0.1206, 0, 0.3742], ["La", "4i", 0.3824, 0, 0.125], ["Ni", "2a", 0, 0, 0], ["Ir", "2d", 0, 0.5, 0.5]], "relaxed_in": "r²SCAN", "before_relaxation": {"source": "a calculated one from the Alexandria database", "space_group": "C2/m", "cell": {"a": 12.232, "b": 4.313, "c": 7.348, "beta": 102.55}, "sites": [["La", "4i", 0.1233, 0, 0.3771], ["La", "4i", 0.3785, 0, 0.1211], ["Ni", "2a", 0, 0, 0], ["Ir", "2d", 0, 0.5, 0.5]]}}, "notes_on_the_results": {"notes": ["The magnetic order is undecided, since the lowest states are too close to rank with confidence. DFT often gives a metal weak moments that the real one lacks, so this one's may not be real.", "Its states at the Fermi level have no value with spin–orbit coupling, since the ground state and the further runs with it and without it don't all have the same net moment, which may or may not be the coupling's doing."]}, "run_times": {"relaxation_and_ground_state": ["The learned potential PET-OMat, first guess at the structure, which DFT may not use (6 atoms): 11 s on 4 vCPUs (AMD EPYC).", "Our DFT code, r²SCAN single point, 11 runs (6 atoms): from 13 s (192 k-points, light settings) to 42 s (192 k-points, spin-polarised, light settings) on 4 vCPUs (AMD EPYC), summing to 5.7 min.", "Our DFT code, r²SCAN single point, 2 runs (6 atoms, 560 k-points): 15 s and 42 s (spin-polarised) on 16 vCPUs (AMD EPYC).", "Our DFT code, r²SCAN relaxation, 2 runs (6 atoms): 24 s (560 k-points, 5 steps) and 35 s (200 k-points, spin-polarised, 6 steps) on 16 vCPUs (AMD EPYC).", "Our DFT code, r²SCAN single point with band energies (6 atoms, 560 k-points, bands at 320 k-points, spin-polarised): 50 s on 16 vCPUs (AMD EPYC).", "Our DFT code, r²SCAN single point with density of states, 2 runs (6 atoms, 108 k-points, 864-point k-mesh for the density of states, spin-polarised): 12 to 19 s each on 16 vCPUs.", "Our DFT code, r²SCAN+SOC single point with density of states (6 atoms, 108 k-points, 864-point k-mesh for the density of states): 96 s on 16 vCPUs (AMD EPYC).", "Together these used 1.7 vCPU-hours."]}}